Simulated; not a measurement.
{"formula": "La2WO6", "space_group": "P2_12_12_1", "property": "point defect", "of": {"defect": "C on O's site", "site": ["O", "4a", 0.1747, 0.3042, 0.2485]}, "method": {"name": "r²SCAN supercell at one k-point, searched from several starting structures in PBEsol, relaxed in VASP, given its energies by single points in our DFT code, corrected for its size, and set against HSE06's band edges", "program": "VASP 6.6.1 for the supercells' structures, with our DFT code for their energies, our DFT code for the band edges and the permittivity, and pydefect 0.10.1 for the correction", "known_error": "Twenty-four acceptors' levels were 0.26 eV from measured ones on average, and mostly too deep; formation energies were 0.5 eV off for Schottky and Frenkel pairs, nearly all in halides, and a like calculation of neutral oxygen vacancies was 0.8 eV off. All those tests but the oxygen vacancies' had VASP's energies for the supercells, and not our DFT code's. The cells weren't relaxed again in our DFT code, which would usually change the energies only slightly. A capture's relaxation and emission peak are more sensitive to that."}, "notes": ["No charge more positive than +4 was calculated, though it may reach one, so a level may be missing, and the formation energy too high. Only the nearest neighbours are listed, so longer bonds may be left out. In such a compound of W, HSE06's gap may be too wide as well as too narrow, and the levels' depths err with it. The edges' error also passes into the formation energies of charged states, and of those with a shallow or localised carrier.", "The remaining notes are on the crystal's structure and ground state.", "In a wide-gap oxide of Ti, V, Nb, Ta, Mo or W, the gap in r²SCAN is typically 0 to 15% below the measured edge of absorption, by our tests."], "caution": "The crystal's structure or ground state is in some doubt; see the notes after the results.", "structure": {"cell": {"a": 7.517, "b": 10.39, "c": 12.809}, "sites": [["La", "4a", 0.02, 0.2229, 0.4131], ["La", "4a", 0.0676, 0.0844, 0.9154], ["La", "4a", 0.2367, 0.0476, 0.1739], ["La", "4a", 0.2387, 0.5544, 0.3657], ["W", "4a", 0.0353, 0.3778, 0.1308], ["W", "4a", 0.051, 0.7287, 0.819], ["O", "4a", 0.0011, 0.2928, 0.8162], ["O", "4a", 0.0227, 0.5576, 0.7701], ["O", "4a", 0.0256, 0.2033, 0.081], ["O", "4a", 0.0286, 0.9433, 0.0704], ["O", "4a", 0.0496, 0.5451, 0.2069], ["O", "4a", 0.0986, 0.9474, 0.4814], ["O", "4a", 0.1514, 0.2485, 0.6107], ["O", "4a", 0.1746, 0.6571, 0.9351], ["O", "4a", 0.1747, 0.3042, 0.2485], ["O", "4a", 0.1768, 0.8821, 0.8505], ["O", "4a", 0.1788, 0.8518, 0.2943], ["O", "4a", 0.2509, 0.5897, 0.5556]], "relaxed_in": "r²SCAN", "starting_structure": "a calculated one from the Materials Project"}, "values": {"host_band_gap_eV": 4.75, "stable_charges": [4, -2], "further_charges_may_be_stable": true, "transition_levels": [{"charges": "+4/-2", "above_valence_band_eV": 3.04, "below_conduction_band_eV": 1.7}], "formation_energy_with_fermi_level_at_valence_band_top_eV": {"+4": -8.33, "+3": -5.09, "+2": -2.18, "+1": null, "0": 4.61, "-1": 7.4, "-2": 9.93}, "formation_energy_with_fermi_level_in_mid_gap_eV": null, "growth_for_these_energies": {"favours_the_defect": "most", "chemical_potentials_from_elements_at_0_K_eV": {"C": 0.0, "O": -3.49}, "in_equilibrium_with": ["elemental C", "solid La₆WO₁₂ from the Materials Project", "solid WC from the Materials Project"]}}, "ground_state": {"method": "r²SCAN", "program": "our DFT code", "energy_above_hull_meV_per_atom": 7, "magnetic_order": "none"}, "notes_on_the_results": {"notes": ["Charges from +4 to −2 were calculated, in a supercell of 144 atoms whose images lie 12.8 Å apart. There, at one mean-value k-point, away from Γ, VASP relaxed 24 defect structures with PBEsol, and then, with r²SCAN, the best at each charge that the defect held. A relaxation stops, often at its first step in the second functional, once it is predicted to gain under 4 meV more in the first or 8 meV in the second, and that gain is counted. One that runs out of steps may have up to 50 meV left. The size correction (after Kumagai and Oba) uses a static permittivity of 28 to 48 by axis. Of three sites it is on the one that is lowest at a charge of −2, by 0.47 and 3.11 eV in PBEsol. Its other charges were started only there, and on another site its levels may differ. Of the twelve sites that O has, only three were calculated.", "Aligned by the mean electrostatic potential, HSE06's valence-band top lies 0.69 eV below r²SCAN's, and its conduction-band bottom 0.43 eV above r²SCAN's, whose gap is 3.63 eV with the supercell's settings. These values leave out spin–orbit coupling, which narrows the ground state's gap by 0.09 eV. Unless it is said below, a deep level stays put while those edges move, so its depth changes by that edge's shift.", "The formation energies and levels are from single points in our DFT code with r²SCAN, at the same k-point, on the structures that VASP relaxed: the perfect cell's and the defect's at charges of +4, +3, +2, +1, 0, −1 and −2. The elements' energies are our DFT code's too, as the chemical potentials are. The structures, the spins, the orbitals that decide which states count and the relaxation that follows a capture are VASP's. So are r²SCAN's own gap and band edges above, and the energy by which the perfect crystal traps a carrier, which therefore compares only roughly with the energies here.", "The level (+4/−2) takes more than one electron at once, but a charge between may be stable, so a negative U isn't shown.", "At a charge of −2, it has 2 W at 1.81 to 2.19 Å and 2 La at 2.64 to 2.81 Å, where O had 2 W at 1.99 to 2.28 Å and 2 La at 2.55 to 2.87 Å. At a charge of +4, it has 2 O at 1.28 to 1.31 Å, 1 W at 2.10 Å and 1 La at 2.93 Å, where O had 2 W at 1.99 to 2.28 Å and 2 La at 2.55 to 2.87 Å (of which 1 La is now 3.33 Å away and 1 W is now 3.78 Å away), and lies 1.7 Å off the site, and one O atom has moved 1.3 Å towards the defect's site.", "At a charge of +2 it or the atoms near it can rearrange, but the best such structure that was found misses being stable by 0.06 eV where it comes nearest: it has 1 O at 1.27 Å, 1 W at 2.04 Å and 1 La at 2.81 Å, where O had 2 W at 1.99 to 2.28 Å and 2 La at 2.55 to 2.87 Å (of which 1 La is now 3.28 Å away and 1 W is now 3.18 Å away), and lies 1.2 Å off the site.", "O₂ is taken as no richer than at 1000 K and 1 bar, and all else is at 0 K. With the Fermi level near enough to the valence-band top its energy is below zero, so it would form until it had pushed the Fermi level back.", "With two or more holes, this defect may have a lower structure than the search found, since the atoms around it can then bond or move in more ways than were tried. So the values that this is likeliest to change aren't given, and the others are for the structures that were found.", "The remaining notes are on the crystal's structure and ground state.", "The crystal lies 7 meV per atom above another structure of this formula, one from the Materials Project in space group P2_12_12_1 too but with its atoms arranged differently."]}, "run_times": {"this_property": ["Our DFT code, r²SCAN single point (72 atoms, 12 k-points): 78 s on 4 vCPUs (Intel Xeon Platinum 8259CL).", "Our DFT code, HSE06 single point with band energies (72 atoms, 4 k-points, bands at 5 k-points): 13 min on 32 vCPUs (AMD EPYC).", "Our DFT code, r²SCAN single point with band energies (72 atoms, 24 k-points, bands at 4 k-points): 2.6 min on 4 vCPUs (Intel Xeon 6975P-C).", "Our DFT code, r²SCAN DFPT Γ-point phonons, permittivity and Born charges with their ground state (72 atoms, 12 k-points, further k-points of its own for the field's response): 10 min on 16 vCPUs (AMD EPYC).", "pydefect, finite-size charge corrections, 31 runs: 2 to 4 s each on 4 vCPUs, summing to 79 s.", "Our DFT code, r²SCAN single point, 8 runs (144 atoms, 1 k-point): from 73 s to 4.3 min (spin-polarised, charged cell) on 4 vCPUs (Intel Xeon), summing to 19 min.", "Its runs, timed or not, include those on the perfect crystal, and any on an element, but not those behind its hull of competing phases."]}}